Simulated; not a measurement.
{"formula": "Ca2Zn2Ga3", "space_group": "C2/m", "property": "relaxed structure and formation energy", "method": {"name": "r²SCAN", "program": "dft", "known_error": "On alloys and other crystals with few anions or none in our tests, it missed measured formation enthalpies by 0.05 eV per atom and volumes by 1.5% on average. Its competing phases and elements may have used any of our builds. Put on one zero, their energies agreed within 0.13 meV per atom in nine of ten, but about one magnetic run in fifty ended in another state."}, "notes": ["A learned potential took the relaxation's first steps, and DFT finished it. No distortion of lower symmetry was looked for, except any that an order of spins or orbitals brings, so the crystal may be unstable against one.", "The hull is built from a list of measured and predicted phases of these elements, in the same method. Most of those were relaxed by a learned potential and then loosely by DFT, which in a few left the potential's cell as it was.", "The states at the Fermi level are averaged over about 0.1 eV.", "A label such as Ga1 counts that element's sites, in the structure's order.", "The formation energy is relative to fcc Ca, hcp Zn and α-Ga.", "Our list of phases has no other structure of this formula, so none was compared."], "structure": {"cell": {"a": 10.908, "b": 4.304, "c": 6.72, "beta": 116.67}, "sites": [["Ca", "4i", 0.3488, 0, 0.2262], ["Zn", "4i", 0.3519, 0, 0.7345], ["Ga", "2a", 0, 0, 0], ["Ga", "4i", 0.0913, 0, 0.4269]], "relaxed_in": "r²SCAN", "before_relaxation": {"source": "a calculated one from the Alexandria database", "space_group": "C2/m", "cell": {"a": 10.959, "b": 4.338, "c": 6.81, "beta": 115.82}, "sites": [["Ca", "4i", 0.3497, 0, 0.2252], ["Zn", "4i", 0.3501, 0, 0.7374], ["Ga", "2a", 0, 0, 0], ["Ga", "4i", 0.0931, 0, 0.4282]]}}, "values": {"formation_energy_eV_per_atom": -0.384, "energy_above_hull_meV_per_atom": 105, "cohesive_energy_eV_per_atom": 2.62, "band_gap_eV": 0.0, "states_at_fermi_level_per_eV_per_atom": 0.41, "unenhanced_sommerfeld_coefficient_mJ_per_K2_per_mol_of_atoms": 0.97, "density_g_per_cm3": 4.95, "volume_Å3_per_atom": 20.14, "magnetic_order": "none", "dimensions_of_bonding": 3, "is_polar": false, "nearest_neighbours_Å": {"Ga–Ga": 2.58, "Zn–Ga": 2.61, "Ca–Ga": 3.02}, "neighbours": {"Ca": "8 Ga at 3.02 to 3.62 Å, 5 Zn at 3.15 to 3.40 Å and 3 Ca (2 at 3.55 and 1 at 3.68 Å)", "Zn": "5 Ga (2 at 2.61, 1 at 2.66 and 2 at 2.80 Å) and 5 Ca at 3.15 to 3.40 Å", "Ga1": "2 Ga at 2.58 Å, 4 Zn at 2.80 Å and 6 Ca (2 at 3.41 and 4 at 3.45 Å)", "Ga2": "2 Ga at 2.58 and 2.59 Å, 3 Zn (2 at 2.61 and 1 at 2.66 Å) and 4 Ca (2 at 3.02 and 2 at 3.20 Å)"}, "shortest_distances_of_other_pairs_Å": {"Zn–Zn": 3.58}, "lowest_mixture_of_other_formulas": [{"formula": "CaGa2", "space_group": "P6_3/mmc", "share_of_atoms": 0.429, "formation_energy_eV_per_atom": -0.601, "structure_is_from": "the Materials Project"}, {"formula": "CaZn5", "space_group": "P6/mmm", "share_of_atoms": 0.286, "formation_energy_eV_per_atom": -0.263, "structure_is_from": "the Materials Project"}, {"formula": "Ca2ZnGa3", "space_group": "Cm", "share_of_atoms": 0.286, "formation_energy_eV_per_atom": -0.546, "structure_is_from": "the Materials Project"}], "energy_above_that_mixture_meV_per_atom": 105}, "notes_on_the_results": {"notes": ["No lower state came from starting with parallel or opposed spins."]}, "run_times": {"relaxation_and_ground_state": ["The learned potential PET-MAD, first guess at the structure, which DFT may not use (7 atoms): 17 s on 4 vCPUs (AMD EPYC).", "r²SCAN single point, 6 runs (7 atoms): from 8 s (240 k-points, light settings) to 22 s (240 k-points, spin-polarised, light settings) on 4 vCPUs, summing to 90 s.", "r²SCAN single point, 5 runs: from 7 s (7 atoms, 672 k-points) to 17 s (14 atoms, 120 k-points, spin-polarised, light settings) on 16 vCPUs, summing to 58 s.", "r²SCAN relaxation, 2 runs (7 atoms): 12 s (288 k-points, 5 steps) and 18 s (672 k-points, 4 steps) on 16 vCPUs (AMD EPYC).", "r²SCAN single point with band energies (7 atoms, 360 k-points, bands at 424 k-points): 9 s on 16 vCPUs (AMD EPYC).", "Together these used 33 vCPU-minutes."]}}